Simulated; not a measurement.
{"formula": "Zn2MnWN4", "space_group": "I-42m", "property": "magnetic ordering temperature, exchange couplings and magnons", "method": {"name": "r²SCAN linear response, with a classical Monte Carlo", "program": "The DFT code and UppASD 6.0.2", "known_error": "On insulators it came within a fifth of the measured ordering temperature for 10 of 16 in our first test, but within a quarter for only 3 of 11 in a second, where it gave 0.5 to 5 times the measured one."}, "notes": ["These values belong to the calculated collinear order, which may well not be the real one, and another order would have others.", "The spins are turned slightly, with all the electrons free to relax, and the energy is mapped on E = −Σ J e·e over pairs of unit vectors, so a positive J favours parallel spins.", "The response is on a k-mesh of 108 points, with 172 empty bands and a smearing of 0.05 eV.", "The model leaves out anisotropy, which can hold a collinear order against a small gain.", "The Curie–Weiss temperature is much rougher than an ordering temperature, and can have the wrong sign where couplings compete.", "A coupling's neighbours are the number of such pairs that an atom of its first site has, on average.", "With the same couplings, quantum spins S would have mean-field and Curie–Weiss temperatures (S + 1)/S times as large as these classical ones.", "For Cr, Mn, Fe and Ni, r²SCAN's couplings are about 1.1 to 1.7 times too strong (judging by Alaei et al., arXiv:2504.15764). Classical spins order too low, which partly hides that in the temperature.", "The values leave out spin–orbit coupling.", "The remaining notes are on the crystal's structure and ground state.", "r²SCAN can choose the wrong magnetic order, or give one to a crystal that really has none."], "caution": "Some of these results are doubtful; see the notes after them.", "values": {"neel_temperature_K": 27, "mean_field_temperature_K": 101, "curie_weiss_temperature_K": -273, "model_keeps_the_order": false, "magnon_bandwidth_meV": null, "mean_spins_with_what_they_induce_μB": {"Mn": 4.93}, "chief_couplings": [{"pair": "Mn–Mn", "distance_Å": 4.67, "neighbours": 4, "spins": "opposed", "J_meV": -10.9}, {"pair": "Mn–Mn", "distance_Å": 5.61, "neighbours": 8, "spins": "half opposed", "J_meV": -0.7}, {"pair": "Mn–Mn", "distance_Å": 6.61, "neighbours": 4, "spins": "parallel", "J_meV": -4.5}, {"pair": "Mn–Mn", "distance_Å": 8.67, "neighbours": 16, "spins": "half opposed", "J_meV": -0.26}]}, "structure": {"cell": {"a": 4.674, "c": 9.058}, "sites": [["Zn", "4d", 0, 0.5, 0.25], ["Mn", "2a", 0, 0, 0], ["W", "2b", 0, 0, 0.5], ["N", "8i", 0.2313, 0.2313, 0.3803]], "relaxed_in": "r²SCAN", "starting_structure": "a calculated one from the Alexandria database"}, "ground_state": {"method": "r²SCAN", "program": "dft", "energy_above_hull_meV_per_atom": 13, "magnetic_order": "antiferromagnetic"}, "notes_on_the_results": {"notes": ["In this calculation it is an insulator.", "All of one atom's couplings add up to: Mn +26.6 meV. In such a sum each counts as positive where it favours this order. The model fades them out between 7 and 14 Å, and each sum is of the faded ones, though the chief couplings are given whole. Pairs that the crystal's symmetry relates have different couplings in this order, which no Heisenberg model on a rigid lattice would give. The couplings are therefore averaged for all but the magnons, and then add up to: Mn +25.8 meV. In the model, parallel spins lie 48 meV per spin above this order, with the structure held.", "Cooled in UppASD, the model ends in a spiral or canted state, 0.13 meV per spin below this order. That gain is 1.0% of the cooled state's energy. In that state the Mn–Mn pairs at 5.61 Å that are opposed in this order have a mean cosine of 0.00, and the Mn–Mn pairs at 5.61 Å that are parallel in this order have a mean cosine of 0.00.", "In a classical Monte Carlo (UppASD) the cooled state orders at 27 K, against 101 K in mean field. That state isn't the collinear order that was calculated, but is nearly level with it and has no net moment either, so its temperatures are taken for the crystal's. Couplings that oppose this order cancel 47% of those that favour it. The Monte Carlo's figure is sensitive to errors in that share.", "The remaining notes are on the crystal's structure and ground state.", "Without a U, the gap in r²SCAN of a compound with moments on an open d shell can be several times too narrow."]}, "run_times": {"this_property": ["r²SCAN single point (16 atoms, 72 k-points, spin-polarised, light settings): 12 s on 4 vCPUs (AMD EPYC).", "r²SCAN single point with exchange couplings (16 atoms, 108 k-points, spin-polarised): 2.4 min on 16 vCPUs (AMD EPYC).", "UppASD, classical Heisenberg Monte Carlo temperature scan with the model's ground state and spin waves (2 spins and 122 couplings per cell, supercells of some thousands of spins): 24 s on 16 vCPUs (AMD EPYC).", "Together these used 45 vCPU-minutes."]}}